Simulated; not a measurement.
{"formula": "FeTe", "space_group": "Cmme", "property": "altermagnetism and spin splitting", "method": {"name": "r²SCAN+rVV10", "program": "dft", "known_error": "Its classing of a given order agreed with a second analysis for all 137 antiferromagnets in our tests, so it is as sure as the calculated order and structure."}, "notes": ["The values leave out spin–orbit coupling.", "The remaining notes are on the crystal's structure and ground state.", "In square sheets of Fe in tetrahedra, r²SCAN gives moments that are too large, and often a gap. Real crystals with such sheets are mostly metals, with smaller moments or, as in FeSe and LiFeAs, no magnetic order.", "r²SCAN+rVV10 can choose the wrong magnetic order, or give one to a crystal that really has none."], "caution": "The crystal's structure or ground state is in some doubt; see the notes after the results.", "structure": {"cell": {"a": 5.499, "b": 5.883, "c": 6.217}, "sites": [["Fe", "4a", 0.25, 0, 0], ["Te", "4g", 0, 0.25, 0.2675]], "relaxed_in": "r²SCAN+rVV10", "starting_structure": "a calculated one from the Materials Project"}, "values": {"is_altermagnet": false, "largest_spin_moment_within_a_sphere_μB": 3.06}, "measured": ["Measured on FeTe (P4/nmm): ordered moment 2.3 μB (for Fe, approximate).", "Measured on FeTe (P4/nmm): ordered moment 2 μB (for Fe).", "Measured on FeTe (P4/nmm): ordered moment 2 μB (for Fe, approximate value, slight excess Fe, neutron diffraction)."], "ground_state": {"method": "r²SCAN+rVV10", "program": "dft", "energy_above_hull_meV_per_atom": 0, "magnetic_order": "antiferromagnetic"}, "notes_on_the_results": {"notes": ["In the calculated order, spins are parallel out to 2.75 Å, and opposed in all of the Fe–Fe pairs at 2.94 Å and in all at 4.03 Å. The real crystal's pattern can be another.", "It isn't an altermagnet, since a translation takes one spin's atoms to the other's, which makes the two spins' bands the same at every k-point. None of the orders that were searched is one.", "The remaining notes are on the crystal's structure and ground state.", "The crystal's relaxation began in space group P4/nmm with 4 atoms in the primitive cell, and didn't keep that symmetry.", "Only estimates put some other structures of this formula higher, so one may still be lower. They rest partly on a stored DFT result in the DFT code's r²SCAN, shifted by a fit to the scale of the DFT code's r²SCAN+rVV10, and partly on a structure that a learned potential relaxed, and DFT didn't."]}}